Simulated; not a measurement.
{"formula": "K2Se", "space_group": "Fm-3m", "property": "relaxed structure and ground state", "method": {"name": "optB88-vdW", "program": "VASP 6.6.1", "in_general": "The crystal is relaxed with density functional theory in VASP, a plane-wave PAW code, using optB88-vdW, a nonlocal van der Waals functional, with spin. DFT starts from a learned potential's guess (PET-MAD or PET-OMat) where that lies near the starting structure, and from the starting structure too where the guess goes far. A few collinear magnetic orders are tried wherever a moment survives, and the relaxation keeps the starting symmetry unless such an order lowers it. All this is at 0 K, for perfectly ordered crystals, without zero-point energy, spin–orbit coupling or a Hubbard U. VASP gives the energies, forces and stresses, and our own optimiser moves the atoms and the cell, with the stress corrected for the finite cutoff."}, "structure": {"cell": {"a": 7.64}, "sites": [["K", "8c", 0.25, 0.25, 0.25], ["Se", "4a", 0, 0, 0]], "relaxed_in": "optB88-vdW", "starting_structure": "a measured one from the Crystallography Open Database", "before_relaxation": {"space_group": "Fm-3m", "cell": {"a": 7.676}, "sites": [["K", "8c", 0.25, 0.25, 0.25], ["Se", "4a", 0, 0, 0]]}}, "values": {"volume_Å3_per_atom": 37.16, "density_g_per_cm3": 2.34, "formation_energy_eV_per_atom": -1.213, "band_gap_eV": 2.04, "least_direct_gap_eV": 2.19, "magnetic_order": "none"}, "measured": ["Measured at an unlisted temperature: a = 7.676 Å (Zintl et al., Zeitschrift für Elektrochemie und angewandte physikalische Chemie 40, 588, 1934; COD 1011376). Cells that old were often given in kX units, and so may be 0.2% too short. The relaxed volume is 1.4% smaller."], "notes_on_the_results": {"notes": ["Relaxed K₂Se: space group Fm-3m, 3 atoms in the primitive cell, 37.16 Å³ per atom, 2.34 g/cm³", "Neighbours: K has 4 Se at 3.31 Å [KSe₄ tetrahedron]. Se has 8 K at 3.31 Å [SeK₈ cube]. The shortest K–K distance is 3.82 Å.", "Formation energy: −1.213 eV per atom, from bcc K (space group Im-3m) and trigonal Se (space group P3_121).", "Magnetism: no moments survive from a start with parallel spins.", "Band gap (optB88-vdW): 2.04 eV, indirect, from X to Γ. The least direct gap is 2.19 eV, at Γ."]}, "run_times": {"this_calculation": ["VASP, optB88-vdW single point (3 atoms, 4×4×4 k-mesh, spin-polarised, light settings): 38 s on 16 vCPUs (Intel Xeon).", "The learned potential PET-OMat, finite-difference Hessian to precondition DFT's relaxation, 2 runs (3 atoms): 9 to 10 s each on 4 vCPUs (AMD EPYC).", "VASP, optB88-vdW relaxation, 2 runs (3 atoms, 3 steps): 46 s (4×4×4 k-mesh) and 62 s (6×6×6 k-mesh) on 16 vCPUs (Intel Xeon).", "VASP, optB88-vdW single point with band energies (3 atoms, 5×5×5 k-mesh, bands at 41 k-points): 23 s on 16 vCPUs (Intel Xeon).", "Together these used 46 vCPU-minutes."]}}